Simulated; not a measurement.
{"material": "amorphous SiO₂/largely crystalline HfO₂ with an oxide layer of 50% Dy and 50% Ta", "family": "dipole layers between amorphous silica and largely crystalline hafnia", "design": {"dopant": "Ta", "codopant": "Dy", "share": 50}, "added_cations_1e14_per_cm2": {"Dy": 3.63, "Ta": 3.63}, "method": "Learned potentials made this structure. NEP89 quenched the two films, and PET-MAD relaxed them, and then, with every mass set to 25 u, melted the middle of the stack at 5000 K, held it at 3200 K for 4.5 ps, cooled it to 1400 K in 9 ps and then to 100 K, and relaxed it. r²SCAN in our DFT code at 500 eV (PAW, Γ point, dipole correction) then relaxed it for up to 12 steps, towards 0.12 eV/Å. Atoms tagged 0 stayed where the potentials put them, and those tagged 2 moved as one body. The undoped stacks' and crystalline oxides' values were calculated beforehand in our DFT code, with the same PAW files. A threshold shift is the vacuum step of a blank, which is the same stack with a layer of HfO₂, less this stack's. The learned potential is poor for open 4f shells, so it melted Y in place of Dy, and only the DFT relaxation tells the two apart. There Dy is trivalent, with its 4f electrons held in the core, so their levels are left out of the gap.", "check_against_measurements": "This method missed its check: for six elements, differences between mean shifts were 0.32 V off, where 0.25 was allowed and predicting no change gives 0.44. That supports a large change's direction, and not its size. The other quantities are unchecked. Measured with Dy alone, in other stacks: about −0.25 V from a 1 nm cap, of which an unknown share reached the interface (Van Elshocht et al., Journal of Vacuum Science and Technology B 27, 209, 2009).", "limits": "There is no silicon channel, gate metal or fixed charge, and the layer was put at the interface by hand. The potentials have no explicit long-range electrostatics. PET-MAD's energies favour large dipoles more than r²SCAN's do, so it probably exaggerates differences between layers. The slab's free faces can set its gap. The melt's height is fixed by an assumed volume for each oxide, which the added thickness mostly repeats.", "note": "This is one small glass. Its step scatters from glass to glass by 0.6 to 1.2 V, depending on the layer, so only the mean of many is a prediction. A state's shares are as our DFT code divides it among the atoms, and another division would give other shares.", "caution": "Some of these results are doubtful; see the notes after them.", "zero_of_the_shifts": "The blank only adds HfO₂ to HfO₂, which should shift nothing, yet its vacuum step lies 0.26 ± 0.05 V from that of the stack with no layer, for an unknown cause. So the zero of these shifts is unsure by about that much, and those from the blank were mostly more negative than the measured ones. This layer's mean shift is negative from the blank and positive from the stack with no layer, so the calculation doesn't show which way it moves a threshold.", "threshold_shift_of_all_cells_V": {"mean": -0.116, "standard_error": 0.074, "cells": 128, "mean_from_the_stack_with_no_layer": 0.149}, "r2SCAN": {"vacuum_step_hafnia_less_silica_eV": -1.704, "slab_gap_eV": 3.294, "highest_filled_state_shares": {"O": 0.95, "Si": 0.04, "Hf": 0.0, "Ta": 0.0, "Dy": 0.01}, "lowest_empty_state_shares": {"O": 0.36, "Si": 0.0, "Hf": 0.12, "Ta": 0.52, "Dy": 0.01}, "threshold_shift_V": 1.25, "largest_force_left_eV_per_angstrom": 0.061, "dopants": {"Dy": {"effective_coordination_number": 5.08, "oxygen_bond_angstrom": 2.228, "share_of_its_oxygens_on_Si": 0.26, "share_of_its_oxygens_on_Hf": 0.58}, "Ta": {"effective_coordination_number": 5.16, "oxygen_bond_angstrom": 1.959, "share_of_its_oxygens_on_Si": 0.0, "share_of_its_oxygens_on_Hf": 0.81}}, "Si_O_Si_bridges": 45, "oxygens_on_one_Si": 6, "O_O_bonds": 0}, "structure_from_the_learned_potentials": {"cell_angstrom": [10.5, 10.5, 30.0], "elements": "O O Si Si Si O O O Si O O Si O O Si O Si O Si Si O O O O O Si O Si O O O O Si O Si Si O O Si O O O O Si O O O O O O Si O O Si O O O O O O Si O Si O Si Si O O O Si Si O O O O O O O Hf O O Hf O Hf O Hf Hf O Hf O Hf Hf O O Hf O O O Hf O O O O O O Hf O O Hf O O Hf O O Hf O Hf O Hf O Hf Hf Hf O Hf O Hf O O O Hf O O O O O O O O O Hf O O Hf O O O O Ta Dy O O O O O O O Dy O Ta Ta O O Dy Ta O Dy O", "tags": "111000111001100110111010000111100000001000100111101011110011111010111000221111211121221112211211222122211221112111112111122122111212121122111112111111111111111111111111", "positions_angstrom": [[4.689, 9.892, 11.194], [9.118, 0.514, 11.26], [0.417, 7.946, 10.107], [5.177, 0.056, 7.08], [10.236, 8.836, 7.465], [8.065, 0.122, 8.779], [3.823, 3.201, 12.458], [1.837, 0.321, 10.808], [7.904, 2.981, 13.938], [1.141, 4.42, 7.859], [4.697, 5.555, 5.899], [2.215, 3.273, 12.041], [6.505, 3.006, 13.074], [2.021, 5.082, 5.494], [1.091, 3.98, 6.293], [1.64, 9.087, 16.515], [4.403, 9.43, 12.73], [6.965, 6.523, 7.042], [7.87, 0.085, 10.355], [4.871, 4.971, 9.7], [0.983, 6.548, 9.354], [5.476, 10.496, 8.642], [7.925, 6.762, 9.415], [4.266, 1.364, 6.68], [8.49, 2.088, 7.05], [3.159, 6.142, 6.025], [2.283, 10.496, 5.709], [5.175, 0.505, 10.146], [1.594, 4.712, 12.342], [1.878, 2.858, 10.454], [5.094, 6.423, 10.407], [9.384, 10.019, 6.669], [2.674, 8.983, 6.223], [4.204, 9.258, 6.8], [2.622, 1.268, 6.693], [8.585, 3.684, 6.706], [8.774, 4.814, 7.886], [2.877, 6.382, 7.612], [2.419, 1.461, 9.82], [6.706, 0.15, 6.473], [2.934, 7.616, 5.341], [1.292, 8.655, 7.054], [1.502, 8.193, 11.241], [8.154, 0.487, 7.2], [1.854, 2.555, 6.114], [7.484, 9.05, 10.685], [3.245, 4.842, 9.591], [7.211, 0.391, 16.573], [5.585, 3.936, 10.728], [9.471, 7.399, 7.273], [5.309, 3.788, 12.326], [7.084, 4.106, 6.115], [7.085, 6.922, 11.995], [9.303, 0.342, 12.88], [6.6, 1.044, 10.703], [4.484, 7.782, 12.608], [10.009, 3.853, 5.86], [5.543, 4.683, 8.262], [2.914, 9.985, 13.096], [9.639, 7.481, 11.124], [8.03, 7.553, 10.817], [2.497, 3.7, 15.143], [1.726, 0.384, 12.445], [2.164, 1.002, 8.252], [5.46, 6.671, 11.979], [2.068, 5.464, 8.675], [1.699, 1.96, 12.865], [4.031, 1.619, 9.984], [7.664, 2.828, 15.549], [8.352, 6.4, 7.905], [6.032, 5.204, 6.789], [10.206, 9.215, 9.046], [9.331, 3.336, 23.015], [1.825, 10.197, 22.396], [9.976, 1.828, 21.243], [5.173, 5.343, 12.923], [8.431, 9.7, 13.556], [5.505, 4.882, 18.036], [3.268, 8.597, 22.844], [5.21, 1.753, 17.968], [7.353, 6.724, 19.224], [8.637, 4.845, 19.13], [9.91, 8.681, 24.659], [5.85, 3.735, 21.647], [1.856, 1.602, 24.321], [3.037, 1.561, 22.658], [5.986, 10.298, 18.072], [4.994, 5.756, 21.69], [8.957, 5.65, 15.265], [4.085, 3.379, 22.81], [8.643, 1.418, 22.81], [0.528, 0.139, 20.764], [2.055, 7.14, 18.755], [6.767, 4.753, 23.555], [5.872, 10.423, 21.729], [10.449, 1.368, 16.494], [9.722, 7.031, 22.774], [7.169, 7.744, 24.586], [5.893, 6.617, 23.634], [2.949, 8.22, 20.942], [9.836, 10.172, 22.519], [1.461, 3.553, 22.521], [1.937, 8.649, 24.474], [6.783, 1.934, 21.979], [9.659, 9.459, 17.627], [0.582, 6.923, 24.234], [1.679, 6.812, 22.536], [2.042, 1.73, 20.791], [8.756, 1.145, 17.714], [2.311, 3.489, 18.897], [1.848, 5.028, 24.544], [3.563, 1.908, 19.221], [8.65, 4.422, 13.783], [8.896, 1.796, 13.489], [6.356, 3.291, 17.0], [2.42, 1.371, 17.496], [8.676, 5.24, 22.776], [7.789, 5.135, 17.144], [0.812, 3.441, 20.498], [0.34, 10.357, 13.081], [0.795, 6.826, 20.474], [2.98, 5.173, 22.835], [0.468, 3.385, 24.215], [10.439, 0.886, 18.98], [8.338, 8.54, 23.181], [9.852, 1.42, 24.503], [6.056, 7.397, 20.653], [10.119, 5.132, 21.036], [2.051, 10.008, 19.24], [7.336, 10.334, 23.179], [3.64, 5.168, 19.018], [9.872, 5.211, 24.556], [4.199, 9.441, 17.635], [5.353, 8.388, 22.397], [7.373, 6.809, 22.203], [7.711, 0.05, 19.134], [3.898, 6.764, 23.896], [4.264, 0.021, 23.082], [7.885, 2.846, 18.359], [7.59, 4.457, 20.875], [8.695, 8.512, 19.129], [4.482, 1.15, 20.865], [7.587, 8.871, 20.978], [0.644, 10.27, 24.109], [5.43, 9.807, 13.887], [4.667, 6.984, 19.099], [10.472, 5.079, 16.424], [2.847, 5.264, 17.102], [3.665, 5.087, 15.326], [7.089, 9.208, 15.007], [5.244, 9.304, 19.956], [2.552, 6.505, 14.605], [5.235, 4.03, 15.506], [4.588, 3.601, 20.016], [10.28, 3.754, 18.825], [4.851, 6.694, 16.178], [9.825, 6.664, 18.986], [1.206, 3.318, 16.855], [10.273, 6.963, 14.602], [6.364, 6.599, 17.196], [1.038, 0.041, 17.444], [2.299, 5.237, 20.698], [6.829, 8.471, 17.575], [1.247, 6.95, 16.364], [3.372, 8.574, 19.07], [10.389, 8.707, 20.37], [1.176, 6.742, 12.842], [7.416, 6.996, 15.552]]}, "structure_after_r2SCAN": {"cell_angstrom": [10.5, 10.5, 30.0], "elements": "O O Si Si Si O O O Si O O Si O O Si O Si O Si Si O O O O O Si O Si O O O O Si O Si Si O O Si O O O O Si O O O O O O Si O O Si O O O O O O Si O Si O Si Si O O O Si Si O O O O O O O Hf O O Hf O Hf O Hf Hf O Hf O Hf Hf O O Hf O O O Hf O O O O O O Hf O O Hf O O Hf O O Hf O Hf O Hf O Hf Hf Hf O Hf O Hf O O O Hf O O O O O O O O O Hf O O Hf O O O O Ta Dy O O O O O O O Dy O Ta Ta O O Dy Ta O Dy O", "tags": "111000111001100110111010000111100000001000100111101011110011111010111000221111211121221112211211222122211221112111112111122122111212121122111112111111111111111111111111", "positions_angstrom": [[4.63, 9.88, 11.136], [9.109, 0.604, 11.206], [0.421, 7.972, 10.056], [5.177, 0.056, 7.08], [10.236, 8.836, 7.465], [8.065, 0.122, 8.779], [3.739, 3.274, 12.407], [1.81, 0.323, 10.777], [7.82, 3.039, 13.866], [1.141, 4.42, 7.859], [4.697, 5.555, 5.899], [2.137, 3.279, 11.975], [6.397, 2.982, 13.056], [2.021, 5.082, 5.494], [1.091, 3.98, 6.293], [1.35, 9.202, 16.352], [4.348, 9.461, 12.679], [6.965, 6.523, 7.042], [7.854, 0.111, 10.348], [4.862, 4.989, 9.685], [0.974, 6.548, 9.347], [5.476, 10.496, 8.642], [7.912, 6.772, 9.405], [4.266, 1.364, 6.68], [8.49, 2.088, 7.05], [3.159, 6.142, 6.025], [2.283, 10.496, 5.709], [5.15, 0.512, 10.131], [1.467, 4.698, 12.232], [1.829, 2.854, 10.396], [5.082, 6.45, 10.381], [9.384, 10.019, 6.669], [2.674, 8.983, 6.223], [4.204, 9.258, 6.8], [2.622, 1.268, 6.693], [8.585, 3.684, 6.706], [8.774, 4.814, 7.886], [2.877, 6.382, 7.612], [2.406, 1.462, 9.803], [6.706, 0.15, 6.473], [2.934, 7.616, 5.341], [1.292, 8.655, 7.054], [1.491, 8.232, 11.193], [8.154, 0.487, 7.2], [1.854, 2.555, 6.114], [7.506, 9.069, 10.692], [3.238, 4.842, 9.597], [6.893, 0.625, 16.325], [5.574, 3.959, 10.717], [9.471, 7.399, 7.273], [5.241, 3.809, 12.296], [7.084, 4.106, 6.115], [7.084, 6.916, 11.969], [9.269, 0.427, 12.823], [6.568, 1.038, 10.71], [4.528, 7.824, 12.612], [10.009, 3.853, 5.86], [5.543, 4.683, 8.262], [2.853, 9.977, 13.062], [9.64, 7.475, 11.086], [8.027, 7.566, 10.798], [2.259, 3.829, 14.881], [1.682, 0.384, 12.406], [2.164, 1.002, 8.252], [5.454, 6.703, 11.947], [2.068, 5.464, 8.675], [1.67, 1.963, 12.815], [4.015, 1.638, 9.987], [7.601, 2.974, 15.497], [8.352, 6.4, 7.905], [6.032, 5.204, 6.789], [10.206, 9.215, 9.046], [8.978, 3.519, 22.715], [1.472, 10.379, 22.096], [9.637, 2.011, 20.953], [5.108, 5.376, 12.88], [8.366, 9.789, 13.447], [5.237, 5.048, 17.802], [2.915, 8.78, 22.544], [4.891, 1.931, 17.732], [7.034, 6.902, 18.962], [8.322, 5.009, 18.895], [9.557, 8.863, 24.359], [5.502, 3.907, 21.364], [1.503, 1.784, 24.021], [2.684, 1.743, 22.358], [5.678, 10.494, 17.794], [4.646, 5.942, 21.395], [8.716, 5.772, 15.063], [3.732, 3.561, 22.51], [8.29, 1.6, 22.51], [0.178, 0.326, 20.48], [1.756, 7.278, 18.448], [6.414, 4.936, 23.255], [5.523, 10.606, 21.437], [10.157, 1.55, 16.217], [9.369, 7.213, 22.474], [6.816, 7.926, 24.286], [5.54, 6.8, 23.334], [2.616, 8.384, 20.637], [9.483, 10.354, 22.219], [1.108, 3.735, 22.221], [1.584, 8.831, 24.174], [6.43, 2.112, 21.685], [9.306, 9.655, 17.309], [0.229, 7.106, 23.934], [1.326, 6.995, 22.236], [1.698, 1.915, 20.492], [8.449, 1.411, 17.43], [1.995, 3.67, 18.592], [1.495, 5.21, 24.244], [3.228, 2.082, 18.94], [8.484, 4.501, 13.602], [8.852, 1.878, 13.449], [6.063, 3.44, 16.804], [2.106, 1.52, 17.227], [8.323, 5.423, 22.476], [7.511, 5.294, 16.914], [0.499, 3.634, 20.187], [0.286, 10.401, 13.048], [0.471, 7.015, 20.152], [2.626, 5.356, 22.535], [0.115, 3.568, 23.915], [10.112, 1.049, 18.689], [7.985, 8.722, 22.881], [9.499, 1.603, 24.203], [5.704, 7.585, 20.359], [9.771, 5.314, 20.721], [1.725, 10.186, 18.977], [6.982, 10.516, 22.879], [3.336, 5.351, 18.72], [9.519, 5.394, 24.256], [3.899, 9.623, 17.341], [5.0, 8.571, 22.097], [7.02, 7.005, 21.908], [7.407, 0.25, 18.845], [3.545, 6.946, 23.596], [3.911, 0.204, 22.782], [7.529, 3.033, 18.221], [7.243, 4.646, 20.622], [8.365, 8.708, 18.833], [4.134, 1.34, 20.593], [7.228, 9.063, 20.674], [0.291, 10.453, 23.809], [5.352, 9.961, 13.802], [4.346, 7.172, 18.791], [10.228, 5.232, 16.212], [2.618, 5.406, 16.794], [3.455, 5.189, 15.017], [7.004, 9.363, 14.898], [4.895, 9.496, 19.654], [2.335, 6.625, 14.348], [4.996, 4.085, 15.275], [4.243, 3.78, 19.739], [9.94, 3.881, 18.535], [4.618, 6.775, 15.886], [9.512, 6.853, 18.683], [0.942, 3.456, 16.571], [10.037, 7.056, 14.373], [6.1, 6.755, 16.94], [0.706, 0.203, 17.177], [1.953, 5.409, 20.394], [6.532, 8.654, 17.307], [1.033, 7.064, 16.086], [3.039, 8.758, 18.75], [10.054, 8.892, 20.077], [0.929, 6.711, 12.642], [7.203, 7.148, 15.342]]}, "notes_on_the_results": {"known_limit": "Where our DFT code holds a lanthanide's 4f shell in the core, it uses pslibrary's PAW files with an added f projector. That projector was set by agreement with VASP, so a repeat in VASP isn't wholly independent. "}, "run_times": ["melt and quench of 2 cells with the learned potential PET-MAD, 64 runs (168 atoms): 2,017 to 6,355 s each on 4 vCPUs (AMD EPYC, Intel Xeon).", "r²SCAN relaxation in our DFT code, 128 runs (168 atoms): 111 to 1,017 s each on 16 vCPUs (AMD EPYC, Intel Xeon).", "HSE06 single point in our DFT code, 4 runs (168 atoms): 610 to 1,222 s each on 16 vCPUs (AMD EPYC, Intel Xeon)."]}